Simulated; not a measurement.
{"formula": "BaMn3(PO4)3", "space_group": "Imma", "property": "band gap and magnetic moments under pressure", "method": {"name": "r²SCAN+U (U = 1.7 eV on Mn), from cells of slightly less and more volume with the shape and atoms relaxed, at 0 K", "program": "dft", "known_error": "In our tests of r²SCAN on nine mostly stiff crystals without moments, the gap's dE/d ln V was on average 1.0 eV from the measured one and its dE/dP 7 meV per GPa, though a soft crystal's error per GPa can be many times that, and those tests say nothing of a magnet's slopes."}, "notes": ["The remaining notes are on the crystal's structure and ground state.", "In our tests on oxides of divalent Mn or Ni, the gap in r²SCAN with a U was mostly too narrow, by up to 1.8 eV.", "r²SCAN+U can choose the wrong magnetic order, or give one to a crystal that really has none."], "caution": "The crystal's structure or ground state is in some doubt; see the notes after the results.", "values": {"gap_slope_with_pressure_meV_per_GPa": 12.4, "gap_slope_with_log_volume_eV": -1.28, "least_direct_gap_slope_with_log_volume_eV": -1.28, "log_moment_slope_with_log_volume": 0.09, "hydrostatic_bulk_modulus_GPa": 103}, "structure": {"cell": {"a": 10.407, "b": 14.005, "c": 6.729}, "sites": [["Ba", "4e", 0, 0.25, 0.3871], ["Mn", "4a", 0, 0, 0], ["Mn", "8g", 0.25, 0.6322, 0.25], ["P", "4e", 0, 0.25, 0.8995], ["P", "8g", 0.25, 0.0707, 0.25], ["O", "8h", 0, 0.1598, 0.0263], ["O", "8i", 0.1183, 0.25, 0.7581], ["O", "16j", 0.1381, 0.0018, 0.7999], ["O", "16j", 0.2113, 0.1304, 0.4287]], "relaxed_in": "r²SCAN+U (U = 1.7 eV on Mn)", "starting_structure": "a measured one from the Crystallography Open Database"}, "ground_state": {"method": "r²SCAN+U", "program": "dft", "energy_above_hull_meV_per_atom": 0, "band_gap_eV": 0.34, "magnetic_order": "ferromagnetic", "kind_of_order_is_decided_in_this_method": false}, "notes_on_the_results": {"notes": ["With 1% less and more volume (steps of 0.01 in ln V), and the shape and atoms relaxed, in the same magnetic order, the pressure changes by +1.06 and −1.01 GPa, which is a bulk modulus of 103 GPa. Each 1% of volume changes a by 0.26%, b by 0.41% and c by 0.33%.", "The r²SCAN+U gap changes by +13 meV when squeezed and by −13 meV when stretched, so dE/d ln V is −1.28 eV and dE/dP is 12.4 meV per GPa.", "The gap stays direct, so the least direct gap has nearly the same slope.", "The integral of the spin density's size, which is 0.75 μB per atom, changes by −0.08% when squeezed and by +0.09% when stretched, so d ln m/d ln V is 0.09. The net moment doesn't change.", "The remaining notes are on the crystal's structure and ground state.", "The magnetic order is undecided, since the lowest states are too close to rank with confidence.", "The gap depends on the order: in r²SCAN+U and on the same k-points, another state, with opposed spins and no net moment, has a gap that is 0.09 eV wider."]}, "run_times": {"this_property": ["r²SCAN+U relaxation in a fixed cell, 6 runs (38 atoms, 96 k-points, spin-polarised): from 44 s (1 step) to 2.0 min (6 steps) on 16 vCPUs (AMD EPYC), summing to 7.8 min.", "r²SCAN+U single point with band energies, 3 runs (38 atoms, 96 k-points, bands at 40 k-points, spin-polarised): 44 to 54 s each on 16 vCPUs (AMD EPYC), summing to 2.4 min.", "Together these used 2.7 vCPU-hours."]}}